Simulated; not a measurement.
{"formula": "Na3Li3CrBr8", "space_group": "C2/m", "property": "effective masses", "method": {"name": "r²SCAN+U+rVV10 without spin–orbit coupling or phonons, as the bare bands' conductivity masses, averaged over each edge's carriers at 300 K", "program": "The DFT code and BoltzTraP2 26.3.1"}, "notes": ["A carrier's mass is the harmonic mean over directions.", "The distance to the next band is the least at one k-point, among the states within 0.1 eV of the edge.", "A density-of-states mass is that of one band with both spins which would hold as many carriers.", "The moments are held in their order, which a real crystal may have lost at 300 K. Another order, even of nearly the same energy, can halve or double a heavy mass.", "These masses can depend strongly on the U, and with the same U two codes differed by a quarter in one of our tests. Real carriers in such a crystal may hop as small polarons, which are left out.", "Coordinates of k are in the reciprocal axes of the conventional cell.", "The remaining notes are on the crystal's structure and ground state.", "In our tests on five chlorides and bromides, the gap in r²SCAN with a U was up to 1.5 eV too narrow.", "r²SCAN+U+rVV10 can choose the wrong magnetic order, or give one to a crystal that really has none.", "With a U, an order of the d orbitals can distort a crystal far more than it really does."], "caution": "Some of these results are doubtful; see the notes after them.", "structure": {"cell": {"a": 13.836, "b": 7.802, "c": 8.058, "beta": 124.25}, "sites": [["Na", "2a", 0, 0, 0], ["Na", "4e", 0.25, 0.25, 0], ["Li", "2d", 0, 0.5, 0.5], ["Li", "4f", 0.25, 0.25, 0.5], ["Cr", "2c", 0, 0, 0.5], ["Br", "4i", 0.2556, 0, 0.2691], ["Br", "4i", 0.2559, 0, 0.7401], ["Br", "8j", 0.0053, 0.2383, 0.2812]], "relaxed_in": "r²SCAN+U+rVV10 (U = 1 eV on Cr)", "starting_structure": "a calculated one from the Alexandria database"}, "values": {"electron_mass_mₑ": 3.1, "electron_masses_by_direction_mₑ": {"along b": 1.8, "along c": 2.9, "normal to the bc plane": 20}, "electron_density_of_states_mass_mₑ": 2.8, "effective_density_of_conduction_states_at_300_K_per_cm3": 1.2e+20, "conduction_bottom_at": "near k = (0, 0.5, 0.5)", "distance_to_the_next_conduction_band_of_its_spin_eV": 3.26, "distance_to_the_conduction_bottom_of_the_other_spin_eV": 2.21, "hole_mass_mₑ": 3.3, "hole_masses_by_direction_mₑ": {"at 13° from a": 1.9, "along b": 5.1, "at 13° from the normal to the ab plane": 5.5}, "hole_density_of_states_mass_mₑ": 2.0, "effective_density_of_valence_states_at_300_K_per_cm3": 7e+19, "valence_top_at": "Γ", "distance_to_the_next_valence_band_of_its_spin_eV": 1.21, "distance_to_the_valence_top_of_the_other_spin_eV": 1.91}, "ground_state": {"method": "r²SCAN+U+rVV10", "program": "dft", "energy_above_hull_meV_per_atom": 14, "magnetic_order": "ferromagnetic"}, "notes_on_the_results": {"notes": ["The gap of these bands, 1.12 eV, is well under HSE06's, 2.66, but HSE06 can overstate the gaps of such compounds, so either may be the nearer.", "The remaining notes are on the crystal's structure and ground state.", "The crystal's relaxation began in space group R-3m with 15 atoms in the primitive cell, and didn't keep that symmetry."], "on_the_method": {"known_error": "We have no test on magnets or on bands as narrow as its electrons' and holes', whose masses depend strongly on the functional and the U, and whose real carriers often hop as small polarons."}}, "run_times": {"this_property": ["r²SCAN+U+rVV10 single point with band energies, 5 runs (15 atoms, 200 k-points, spin-polarised): from 24 s (bands at 46 k-points) to 67 s (bands at 320 k-points) on 16 vCPUs, summing to 3.8 min.", "BoltzTraP2, band interpolation and Boltzmann transport (15 atoms, 2 bands, 535 irreducible k-points): 5 s on 4 vCPUs (AMD EPYC).", "Together these used 61 vCPU-minutes."]}}